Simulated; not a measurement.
{"formula": "CsVS3", "space_group": "P-1", "property": "magnetic ground state among collinear orders", "method": {"name": "r²SCAN+rVV10", "program": "dft", "known_error": "On insulators without a U in our tests, it told rightly whether a magnet has a net moment or is an antiferromagnet in 124 of 135, missed measured ordered moments by 0.4 μB on average, and gave an order to 9 of 22 that really have none. Its competing phases and elements may have used any of our builds. Put on one zero, their energies agreed within 0.13 meV per atom in nine of ten, but about one magnetic run in fifty ended in another state."}, "notes": ["The moments are spins alone, and a site's is that within a sphere whose radius is about 0.4 of its atom's shortest bond.", "A label such as S1 counts that element's sites, in the structure's order.", "Without a U, the gap in r²SCAN+rVV10 of a compound with moments on an open d shell can be several times too narrow."], "caution": "Some of these results are doubtful; see the notes after them.", "values": {"magnetic_order": "antiferromagnetic", "kind_of_order_is_decided_in_this_method": true, "net_moment_μB_per_formula_unit": 0.0, "site_moments_μB": {"V": [0.9, -0.9], "S1": [0.03, -0.03], "S2": [0.04, -0.04], "S3": [0.05, -0.05]}, "list_of_orders": [{"order": "the ground state's order (spins opposed in none of the V–V pairs at 3.07 Å, none at 3.14 Å, 1/3 at 5.94 Å and all at 6.97 Å)", "energy_meV_per_magnetic_atom": -6.4}, {"order": "spins opposed in none of the V–V pairs at 3.07 Å, none at 3.14 Å, 1/3 at 5.94 Å and none at 6.97 Å", "energy_meV_per_magnetic_atom": -6.1}, {"order": "spins opposed in none of the V–V pairs at 3.07 Å, none at 3.14 Å, none at 5.94 Å and all at 6.97 Å", "energy_meV_per_magnetic_atom": -0.2}, {"order": "parallel spins", "energy_meV_per_magnetic_atom": 0}, {"order": "spins opposed in all of the V–V pairs at 3.07 Å, none at 3.14 Å, 2/3 at 5.94 Å and all at 6.97 Å (0.7 μB on V)", "energy_meV_per_magnetic_atom": 105}]}, "structure": {"cell": {"a": 5.951, "b": 7.106, "c": 7.898, "alpha": 119.55, "beta": 92.06, "gamma": 108.02}, "sites": [["Cs", "2i", 0.2911, 0.294, 0.1401], ["V", "2i", 0.2237, 0.937, 0.5038], ["S", "2i", 0.1624, 0.6516, 0.5833], ["S", "2i", 0.1658, 0.2654, 0.6911], ["S", "2i", 0.4012, 0.905, 0.2566]], "relaxed_in": "r²SCAN+rVV10", "starting_structure": "a calculated one from the Alexandria database"}, "ground_state": {"method": "r²SCAN+rVV10", "program": "dft", "energy_above_hull_meV_per_atom": 13}, "notes_on_the_results": {"notes": ["By their coarse meshes of k-points, the list's energies can be several meV off.", "The crystal's relaxation moved far from the starting structure.", "Spins are parallel out to 3.14 Å, and opposed in all of the V–V pairs at 5.92 Å and in none at 5.95 Å. The spins form alternating (0 1 −2) layers, 3.9 Å apart.", "This is the lowest state found from 22 collinear starts. The list's distances and energies, per V, are from rougher runs with fewer k-points, on the structure relaxed from parallel spins. With the two compared states relaxed and with the full k-points, this state lies 6.8 meV per V below parallel spins. The list leaves out further states, from +82 up."]}}